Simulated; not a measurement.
{"subject": "Segregation of Ni in place of Rh to the Σ5 (310)[001] symmetric tilt boundary of RhAl (CsCl type)", "series": ["Guests in place of Rh at the Σ5 (310)[001] symmetric tilt boundary of RhAl (CsCl type), in which the guest changes", "Ni in place of Rh at the grain boundaries of RhAl (CsCl type), in which the boundary changes"], "method": "Plane-wave PAW r²SCAN, at a cutoff of 480 eV, with no spin–orbit coupling, zero-point energy or entropy. The periodic cell has 156 sites and one guest for every 0.84 nm² of the boundary, 8.9 Å from its images. Its size is fixed, and its second boundary, whose atoms are held, is 12.7 Å away. The learned potential PET-MAD proposed forms at the boundary from 34 starts. r²SCAN relaxed 4 of those forms, mostly the likeliest to be lowest. The perfect crystal, in a cell of 128 sites, was searched likewise. Throughout, the perfect crystal included, the guest replaces one Rh atom. It may prefer another sort of site, which isn't compared here. A guest beside a vacancy wasn't tried, and a large one may lie lower there. Relaxations ran to 0.015 eV/Å, looser than the program's default, on 5 k-points with a Gaussian smearing of 0.25 eV. Each energy is a single point on 27 k-points, at a smearing of 0.15 eV, with a search for lower electronic states, extrapolated to no smearing. In those the program solves a few k-points and interpolates to the rest, which isn't its default, and the search's trials take a coarser mesh. The other cells' meshes are about as dense. The other methods are such single points on r²SCAN's lowest structures, scaled to their own volume of RhAl: PBEsol (360 eV, lengths × 0.9977) and RPBE (360 eV, lengths × 1.0142). Neighbours are an element's atoms up to 1.25 times as far as its nearest. A Bader charge is left out where the program warned that the basins are ill-defined. A segregation energy is a form's energy less that of the guest's lowest form in the perfect crystal, so a negative one means that the boundary binds it. Whether the guest would dissolve or precipitate isn't tested.", "known_errors": "In our tests on 6 cases in conducting compounds, twice the area moved the lowest segregation energy by 0.03 eV on average (3% of the mean size, and at most 0.05 eV), and the change in the work of separation by 0.02 eV on average (2% of the mean size, and at most 0.03 eV). Harder searches on other potentials found a form over 0.05 eV lower, in the bulk or at the boundary, in 1 of 20 random cases, and on the faces in 1 of 20. The wider cells were of NiAl, RuAl and TiN, the searches were in those, ZrN and TaN, and neither had a silicide or an antisite.", "lab_check": "Too few measurements could be compared to pass or fail our segregation energies in conducting compounds. Against the only one, a loosely measured free energy in NiAl, r²SCAN bound the guest too strongly, by 438% of the measured size.", "clean_boundary": {"method": "r²SCAN", "crystal": "CsCl type", "sigma": 5, "disorientation_deg": 36.87, "energy_J_m2": 1.503, "excess_volume_A": 0.47, "work_of_separation_J_m2": 3.5, "roomiest_hole_radius_A": 2.24, "roomiest_hole_radius_in_the_bulk_A": 1.67, "repeat_in_coincidence_cells": 1, "found_by": "A search of 1,000 trials on interatomic potentials, ranked by the learned PET-MAD, varied the grains' slide, the boundary's number of atoms and its repeat, at the crystal's composition. r²SCAN relaxed the lowest candidates, and this is the lowest of those that ended soundly, or the simplest that ties with it."}, "in_the_perfect_crystal": [{"form": "in place of Rh", "r²SCAN": {"site_without_the_guest": {"neighbours": "8 Al at a mean 2.58 Å and 6 Rh at a mean 2.98 Å", "Voronoi_volume_A3": 13.2}, "guest_to_neighbours_A": {"Al": [2.54, 2.54, 2.54, 2.54, 2.54, 2.54, 2.54, 2.54], "Rh": [2.97, 2.97, 2.97, 2.97, 2.97, 2.97]}, "guest_Voronoi_volume_A3": 12.8, "largest_move_of_the_host_A": 0.04, "guest_Bader_charge_e": -1.27, "guest_Hirshfeld_moment_muB": 0.0}, "PBEsol": {"guest_Hirshfeld_moment_muB": 0.0}, "RPBE": {"guest_Hirshfeld_moment_muB": 0.0}}], "at_the_boundary": [{"form": "in place of Rh, 1.3 Å from the plane", "such_places_per_nm2": 7.13, "r²SCAN": {"site_without_the_guest": {"neighbours": "6 Al at a mean 2.56 Å and 5 Rh at a mean 2.87 Å", "Voronoi_volume_A3": 14.3}, "guest_to_neighbours_A": {"Al": [2.43, 2.43, 2.49, 2.49, 2.65, 2.66], "Rh": [2.53, 2.83, 2.84, 2.95, 2.95]}, "guest_Voronoi_volume_A3": 13.7, "largest_move_of_the_host_A": 0.1, "guest_Bader_charge_e": -1.09, "guest_Hirshfeld_moment_muB": 0.0, "segregation_energy_eV": -0.62}, "PBEsol": {"guest_Hirshfeld_moment_muB": 0.0}, "RPBE": {"guest_Hirshfeld_moment_muB": 0.0}}, {"form": "in place of Rh, 2.1 Å from the plane", "such_places_per_nm2": 7.13, "r²SCAN": {"site_without_the_guest": {"neighbours": "8 Al at a mean 2.61 Å and 5 Rh at a mean 2.98 Å", "Voronoi_volume_A3": 13.9}, "guest_to_neighbours_A": {"Al": [2.52, 2.52, 2.52, 2.53, 2.57, 2.57, 2.77, 2.77], "Rh": [2.84, 2.95, 2.95, 2.96, 3.0]}, "guest_Voronoi_volume_A3": 13.6, "largest_move_of_the_host_A": 0.05, "guest_Bader_charge_e": -1.16, "guest_Hirshfeld_moment_muB": 0.0, "segregation_energy_eV": -0.18}}, {"form": "in place of Rh, 3.1 Å from the plane (the tightest site)", "such_places_per_nm2": 7.13, "r²SCAN": {"site_without_the_guest": {"neighbours": "8 Al at a mean 2.58 Å and 6 Rh at a mean 3.01 Å", "Voronoi_volume_A3": 13.3}, "guest_to_neighbours_A": {"Al": [2.47, 2.48, 2.5, 2.5, 2.56, 2.56, 2.66, 2.66], "Rh": [2.87, 2.9, 2.96, 2.96, 3.02, 3.3]}, "guest_Voronoi_volume_A3": 12.8, "largest_move_of_the_host_A": 0.09, "guest_Hirshfeld_moment_muB": 0.0, "segregation_energy_eV": -0.13}}, {"form": "in place of Rh, on the plane (the roomiest site)", "such_places_per_nm2": 3.56, "r²SCAN": {"site_without_the_guest": {"neighbours": "8 Al at a mean 2.66 Å and 6 Rh at a mean 3.14 Å", "Voronoi_volume_A3": 15.0}, "guest_to_neighbours_A": {"Al": [2.64, 2.64, 2.64, 2.65, 2.65, 2.65, 2.66, 2.66], "Rh": [2.94, 2.94, 3.19, 3.21, 3.21, 3.22]}, "guest_Voronoi_volume_A3": 14.9, "largest_move_of_the_host_A": 0.04, "guest_Hirshfeld_moment_muB": 0.0, "segregation_energy_eV": 0.07}}], "lowest_form": {"segregation_energy_eV": {"r²SCAN": -0.62, "PBEsol": -0.6, "RPBE": -0.56}, "agreement": "The methods agree on the sign. In r²SCAN, PBEsol and RPBE the boundary binds the guest. They span 0.06 eV, or 10% of the largest."}, "cohesion": {"method": "The cell is parted at a weak cut, though not the weakest, by 13 Å of vacuum, with a dipole correction, and relaxed. The change in the work of separation is the guest's energy on the faces less that in its lowest form at the boundary (Rice and Wang's measure), so a positive one strengthens it and a negative one embrittles it. This is ideal brittle parting, with no plasticity, and it matters only as far as the guest gathers there. r²SCAN relaxed 6 of the potential's forms on the faces.", "lab_check": "Too few measurements could be compared to pass or fail our changes to cohesion in conducting compounds. r²SCAN had the right sign for 0 of 2 guests that mechanical tests find to strengthen NiAl's boundaries, or for 2 of 2 with the guest left where the cut finds it. No other compound was checked.", "with_the_guest_in_its_lowest_form_on_or_just_under_either_face": {"form": "in place of Rh, in the outermost plane of a face that ends in Rh", "r²SCAN": {"site_without_the_guest": {"neighbours": "4 Al at a mean 2.46 Å and 3 Rh at a mean 2.92 Å"}, "guest_to_neighbours_A": {"Al": [2.42, 2.42, 2.43, 2.43], "Rh": [2.74, 2.93, 2.93]}, "largest_move_of_the_host_A": 0.06, "guest_Bader_charge_e": -1.07, "guest_Hirshfeld_moment_muB": 0.59, "change_in_work_function_eV": 0.25, "segregation_energy_eV": -0.48}, "PBEsol": {"guest_Hirshfeld_moment_muB": 0.12}, "RPBE": {"guest_Hirshfeld_moment_muB": 0.27}, "change_in_work_of_separation_eV_per_guest": {"r²SCAN": 0.14, "PBEsol": 0.11, "RPBE": 0.16}, "at_this_coverage": {"r²SCAN": {"J_m2": 0.03, "percent_of_the_clean_work": 0.8}}, "agreement": "The methods agree on the sign. In r²SCAN, PBEsol and RPBE it raises the work of this parting, which may not be the easiest. They span 0.05 eV, or 31% of the largest."}, "with_the_guest_left_where_that_cut_finds_it": "the same form"}, "structure": {"about": "The lowest form at the boundary, relaxed in r²SCAN, in Å, from the guest outwards. The boundary is normal to z.", "cell": [[8.936, 0.0, 0.0], [0.0, 9.419, 0.0], [0.0, 0.0, 25.427]], "atoms": "Ni 0.00 0.00 0.00; Al -1.48 0.85 -1.72; Al 1.48 0.85 -1.72; Al -1.46 -1.94 -0.57; Al 1.46 -1.94 -0.58; Rh 0.00 -0.07 2.53; Al -1.47 1.77 1.32; Al 1.47 1.77 1.32; Rh 0.00 2.73 -0.75; Rh 0.00 -1.04 -2.64; Rh 2.95 -0.04 0.03; Rh -2.95 -0.04 0.03; Rh 0.00 -3.10 1.34; Rh -2.97 -0.05 2.61; Rh 2.98 -0.05 2.61; Rh 0.00 1.78 -3.62; Al -1.48 -1.96 3.26; Al 1.49 -1.96 3.26; Rh 2.98 2.75 -0.74; Rh -2.98 2.75 -0.74; Rh 2.97 -1.06 -2.68; Rh -2.97 -1.06 -2.68; Rh 0.00 -3.80 -1.72; Rh 0.00 2.73 3.39; Rh -2.97 -3.07 1.33; Rh 2.98 -3.07 1.33; Al -1.47 0.82 4.35; Al 1.48 0.82 4.35; Al -1.49 3.66 -2.64; Al 1.49 3.66 -2.64; Al -1.49 -0.12 -4.54; Al 1.49 -0.12 -4.54; Al 4.47 0.84 -1.72; Al -1.49 4.63 0.03; Al 1.49 4.63 0.03; Al -1.49 -2.91 -3.61; Al 1.49 -2.91 -3.61; Al -4.47 -1.95 -0.60; Al -4.47 1.78 1.33; Rh -2.98 1.78 -3.62; Rh 2.98 1.78 -3.62; Rh -2.98 -3.81 -1.72; Rh 2.98 -3.81 -1.72; Rh -2.97 2.73 3.40; Rh 2.98 2.73 3.40; Rh 0.00 -1.08 5.32; Al -1.49 4.62 2.63; Al 1.50 4.62 2.63; Rh 0.00 -3.83 4.38; Rh 0.00 -2.01 -5.51; Al -4.46 -1.96 3.27; Rh -2.97 -1.07 5.34; Rh 2.98 -1.07 5.34; Al -4.46 0.83 4.38; Al -1.49 2.71 -5.51; Al 1.49 2.71 -5.51; Al -4.47 3.65 -2.63; Al -4.47 -0.13 -4.54; Al -4.47 -2.91 -3.61; Al 4.47 4.64 0.03; Rh 0.00 4.60 -4.52; Rh 0.00 0.81 -6.42; Rh 0.00 1.76 6.27; Rh -2.98 -3.83 4.38; Rh 2.98 -3.83 4.38; Rh -2.98 -2.01 -5.52; Rh 2.98 -2.01 -5.52; Al -1.49 3.63 5.29; Al 1.49 3.63 5.29; Al -4.46 4.63 2.63; Al -1.49 -2.93 6.27; Al 1.49 -2.93 6.27; Rh -2.98 4.60 -4.52; Rh 2.98 4.60 -4.52; Rh -2.98 0.81 -6.43; Rh 2.98 0.81 -6.43; Rh -2.97 1.76 6.27; Rh 2.98 1.76 6.27; Al -1.49 -0.14 7.19; Al 1.49 -0.14 7.19; Al -4.47 2.71 -5.51; Al -1.49 -1.07 -7.41; Al 1.49 -1.07 -7.41; Al -1.49 -3.92 -6.43; Al 1.49 -3.92 -6.43; Al -4.46 3.64 5.29; Rh 0.00 3.65 -7.36; Al -4.46 -2.92 6.27; Rh 0.00 -2.02 8.17; Al -4.46 -0.14 7.20; Rh 0.00 4.58 7.18; Al -1.49 1.74 -8.33; Al 1.49 1.74 -8.33; Al -4.47 -1.07 -7.41; Al -1.49 2.70 8.16; Al 1.49 2.70 8.16; Rh -2.98 3.65 -7.36; Rh 2.98 3.65 -7.36; Al -4.47 -3.92 -6.43; Rh 0.00 -3.02 -8.32; Rh -2.98 -2.02 8.18; Rh 2.98 -2.02 8.18; Rh -2.98 4.59 7.18; Rh 2.98 4.59 7.18; Rh 0.00 0.80 9.08; Rh 0.00 -0.17 -9.30; Rh -2.98 -3.02 -8.32; Rh 2.98 -3.02 -8.32; Rh -2.98 0.80 9.08; Rh 2.98 0.80 9.08; Al -4.47 1.74 -8.33; Al -4.47 2.70 8.16; Rh -2.98 -0.17 -9.31; Rh 2.98 -0.17 -9.31; Al -1.49 -3.93 9.09; Al 1.49 -3.93 9.09; Al -1.49 -1.07 10.07; Al 1.49 -1.07 10.07; Al -1.49 -2.06 -10.08; Al 1.49 -2.06 -10.08; Rh 0.00 2.61 -10.09; Al -1.49 4.53 -9.45; Al 1.49 4.53 -9.45; Rh 0.00 3.64 10.02; Rh -2.98 2.61 -10.09; Rh 2.98 2.61 -10.09; Al -4.47 -3.93 9.09; Rh -2.98 3.64 10.02; Rh 2.98 3.64 10.02; Al -4.47 -1.07 10.07; Al -1.49 1.74 10.98; Al 1.49 1.74 10.98; Al -4.47 -2.06 -10.08; Al -4.47 4.53 -9.45; Rh 0.00 -3.03 10.98; Al -1.49 0.79 -11.39; Al 1.49 0.79 -11.39; Rh -2.98 -3.03 10.98; Rh 2.98 -3.03 10.98; Rh 0.00 -0.17 11.96; Al -4.47 1.74 10.98; Rh 0.00 -3.77 -11.39; Al -4.47 0.79 -11.39; Rh -2.98 -0.17 11.96; Rh 2.98 -0.17 11.96; Rh -2.98 -3.77 -11.39; Rh 2.98 -3.77 -11.39; Al -1.49 -2.06 -12.69; Al 1.49 -2.06 -12.69; Rh 0.00 2.61 -12.68; Al -1.49 4.53 12.10; Al 1.49 4.53 12.10; Rh -2.98 2.61 -12.68; Rh 2.98 2.61 -12.68; Al -4.47 -2.06 -12.69; Al -4.47 4.53 12.10"}, "run_times": ["relaxations with the learned potential PET-MAD, which propose the guest's sites, 3 runs (128 to 156 atoms): 31 to 110 s each on 16 vCPUs (AMD EPYC, Intel Xeon).", "r²SCAN relaxation, 4 runs (128 to 156 atoms): 91 to 764 s each on 8 vCPUs (AMD EPYC, Intel Xeon).", "r²SCAN single point, with a search for lower electronic states, in the DFT code, 3 runs (128 to 156 atoms): 231 to 856 s each on 16 vCPUs (AMD EPYC, Intel Xeon).", "PBEsol stresses of the perfect crystal, for its lattice, in the DFT code (2 atoms): 10 s on 16 vCPUs (AMD EPYC).", "PBEsol single point, with a search for lower electronic states, in the DFT code, 3 runs (128 to 156 atoms): 61 to 325 s each on 16 vCPUs (AMD EPYC, Intel Xeon).", "RPBE stresses of the perfect crystal, for its lattice, in the DFT code (2 atoms): 8 s on 16 vCPUs (AMD EPYC).", "RPBE single point, with a search for lower electronic states, in the DFT code, 3 runs (128 to 156 atoms): 130 to 254 s each on 16 vCPUs (AMD EPYC, AMD EPYC 9755, Intel Xeon).", "r²SCAN relaxation, 10 runs (156 atoms): 315 to 2,190 s each on 16 vCPUs (AMD EPYC, AMD EPYC 9755, Intel Xeon).", "r²SCAN single point, with a search for lower electronic states, in the DFT code, 4 runs (156 atoms): 386 to 837 s each on 32 vCPUs (AMD EPYC, Intel Xeon).", "PBEsol single point, with a search for lower electronic states, in the DFT code, 3 runs (156 atoms): 31 to 49 s each on one H100.", "RPBE single point, with a search for lower electronic states, in the DFT code, 3 runs (156 atoms): 20 to 62 s each on one H100.", "r²SCAN relaxation, 2 runs (156 atoms): 13 to 18 s each on one H100.", "r²SCAN single point, with a search for lower electronic states, in the DFT code, 3 runs (156 atoms): 58 to 66 s each on one H100."]}